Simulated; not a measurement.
{"formula": "BaClF", "space_group": "P4/nmm", "property": "sound speeds, the Debye temperature, and rough estimates of the thermal conductivity", "method": {"name": "Christoffel's equation for sound, starting from the crystal as relaxed in PBEsol", "program": "dft", "run_in": "PBEsol", "by_quantity": ["Debye temperature, longitudinal speed of sound, transverse speed of sound: PBEsol, from the elastic constants"], "in_general": "The elastic constants, from strained cells in the ground state's own method, give the speeds and the Debye temperature. Cahill's model gives the conductivity of a glass, and Slack's formula a rough one for the crystal, with no scattering calculated and the anharmonicity guessed from Poisson's ratio. In our test on 51 measured crystals, with r²SCAN's elastic constants, Slack's was typically off by a factor of 2.6, either way. The ground state's own program gives the stresses. Our own scripts fit the elastic constants to them, and apply the published formulas."}, "values": {"longitudinal_sound_speed_of_a_polycrystal_in_km/s": 4.0, "shear_sound_speed_of_a_polycrystal_in_km/s": 2.09, "Debye_mean_of_the_sound_speeds_in_km/s": 2.34, "highest_sound_speed_in_any_direction_in_km/s": 4.07, "lowest_sound_speed_in_any_direction_in_km/s": 1.89, "acoustic_impedance_of_a_polycrystal_in_MRayl": 18.8, "Debye_temperature_from_the_elastic_constants_in_K": 246, "least_lattice_thermal_conductivity_at_300_K_by_Cahill's_model_in_W/(m_K)": 0.54, "lattice_thermal_conductivity_at_300_K_by_Slack's_formula_in_W/(m_K)": 2.5}, "structure": {"origin_choice": 2, "cell": {"a": 4.344, "c": 7.165}, "sites": [["Ba", "2c", 0.25, 0.25, 0.2054], ["Cl", "2c", 0.25, 0.25, 0.6477], ["F", "2a", 0.75, 0.25, 0]], "relaxed_in": "PBEsol", "starting_structure": "a measured one from the Crystallography Open Database"}, "notes_on_the_results": {"notes": ["Sound, from the elastic constants by the DFT code's PBEsol: in a polycrystal 4.00 km/s lengthwise and 2.09 in shear, from a bulk modulus of 47.8 GPa, a shear modulus of 20.6 GPa and a density of 4.71 g/cm³. Its acoustic impedance is 18.8 MRayl.", "The three waves' speeds in km/s are 4.06, 2.27 and 2.09 along a; 3.78, 2.09 and 2.09 along c. Over all directions they range from 1.89 to 4.07.", "Debye temperature: 246 K, from a mean speed of 2.34 km/s, which is over the single crystal's directions and weights the slowest waves most.", "Cahill's model gives 0.54 W/(m K) at 300 K for the conductivity that its lattice would have as a glass, which is roughly the least that it could have.", "Slack's formula gives 2.5 W/(m K) at 300 K, for 6 atoms in the primitive cell and a Grüneisen parameter of 1.85, which is only guessed from Poisson's ratio, 0.31. No scattering of phonons was calculated."]}, "run_times": {"this_calculation": ["PBEsol relaxation in a fixed cell for the elastic constants, 5 runs (6 atoms, 128 k-points): from 3 s (1 step) to 11 s (4 steps) on 4 vCPUs, summing to 39 s."]}}